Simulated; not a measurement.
{"layers_of": "(CH3)3CN", "formula": "C4H9N", "series": "Only the coverage changes.", "face": "Mo(321)", "about": "Part of a network of reactions for the thermal atomic layer deposition of Mo on itself. The slab was cut from the crystal at rev-vdW-DF2's lattice (a = 3.149 Å), and is 8.2 Å thick, with its lowest 45% of atoms held. It has narrow (110) terraces, between close-packed steps. In rev-vdW-DF2's tests of this slab with Cl, CO and an adatom, a finer k-mesh than the energies' moved an energy of adsorption by up to 0.02 eV (0.9%), a wider cell (where the site was the same) by 0.010 eV (0.5%), and more held layers by 0.007 eV (0.4%), where the percentages are of those energies' mean size.", "method": "Plane-wave PAW DFT in our DFT code. rev-vdW-DF2 made the structures and vibrations, from starts that learned potentials proposed, and r²SCAN+rVV10, optB88-vdW and RPBE are single points on those structures. optB88-vdW is close kin to rev-vdW-DF2, so their agreement shows little. RPBE has no dispersion, so it binds large fragments too weakly, to the slab and to each other. A star marks what is adsorbed. Energies are electronic, with no zero-point energy unless they say so. PET-MAD ran with D3 dispersion. The slab is Mo66, with its lowest 30 atoms held, in a cell of 1.11 nm² by 27.5 Å, with a dipole correction. Its k-mesh is 2×2 shifted for structures and 3×3 for energies, which are extrapolated from a Gaussian smearing of 0.2 eV. Each energy had a search for lower electronic states. rev-vdW-DF2's also tested for a magnet, and the other methods have spin only where it found one. Each layer is the lowest that was found with every copy whole and touching the slab, and with no atom of the slab over about 1.8 Å from its site. It has to repeat with the cell, so an order that doesn't fit is missed. Copies may not come within bonding distance, of about 1.25 single bonds, except by metal, Si or B atoms, or as bare P. Nothing here tests a layer against breaking up, or against a compound of the film. The cell holds only a few copies, and some counts can't pack evenly in it. So where the binding jumps, and by how much, depends on the cell as well as on the ligand. ", "known_errors": ["Against 9 binding energies of H, O and small molecules on Ru, Rh and Ir, derived from measurements, the mean absolute error was 0.33 eV (29% of the mean size) in rev-vdW-DF2, 0.49 (43%) in r²SCAN+rVV10, 0.33 (29%) in optB88-vdW and 0.29 (25%) in RPBE. In rev-vdW-DF2, all of them were too strong. RPBE's error is mostly that of NH₃ and two alkanes, which it binds too weakly or not at all. In rev-vdW-DF2, 7 differences between them of over 0.2 eV (0.61 on average) were 25% off, and 100% had the right sign. So rev-vdW-DF2 missed our pass mark (0.2 eV and 25%, with differences under 50% off and 85% right in sign). Trends between faces are barely tested. No measured case had a halogen, a precursor or a large ligand, or was on Mo or a compound.", "Against the 7 densest layers seen in vacuum on Ru and Rh, the mean absolute error was 0.10 of a layer (17% of the mean size) in rev-vdW-DF2, 0.14 (23%) in r²SCAN+rVV10, 0.10 (17%) in optB88-vdW and 0.08 (14%) in RPBE. Ours end where one more molecule binds by under 30 kT, partly at assumed temperatures, and Cl's and Br's were 56% and 31% too dense in rev-vdW-DF2, though slow sticking may limit the measured ones. Against 2 measured falls of binding with coverage on Ru, the mean absolute error was 0.18 eV (41% of the mean size) in rev-vdW-DF2, 0.15 (34%) in r²SCAN+rVV10, 0.18 (40%) in optB88-vdW and 0.07 (16%) in RPBE. So rev-vdW-DF2 met our pass mark (20% in the layers, and 0.2 eV and 50% in the falls). No measured case was of a large ligand, or on Mo or a compound.", "For 42 random fragments and faces, a search twice as long from another seed differed by 0.010 eV a copy on average over 216 counts (4% of their mean change with coverage), and 0.24 at worst, where no atom of the slab had moved by over 0.8 Å. Where one had, it was 0.037 eV a copy on average over 69 counts (11% of their mean change with coverage), and 0.23 at worst.", "In 54 random cases with no spin in the narrower cells, VASP's r²SCAN+rVV10 gave the changes in a copy's mean energy with coverage within 0.011 eV of this program's on average (2.4% of their mean size), and 0.05 eV at worst."], "search": "At each count the learned potential PET-MAD began 80 to 96 relaxations, of ordered and random arrangements and of changes to the lowest. Another learned potential also ranked the lowest, with short anneals. DFT relaxed up to 5 of each count, and a lower one may exist.", "reaction": "4 CH4(g) + NH3(g) → (CH3)3CN* + 5 H2(g)", "how_to_read": "A further copy's energy is the mean for those added since the row before. Structures have z from the clean slab's highest atom, and leave out H. Distances between copies leave out H.", "clean_face_in_rev-vdW-DF2": {"sides_Å": [[9.96, 0.0], [-1.99, 11.18]], "repeats_of_its_smallest_cell": 6, "work_function_eV": 4.45, "highest_atoms_Å": "Mo 5.02 -0.02 -2.32; Mo 5.02 9.29 -2.31; Mo 3.02 1.84 -2.32; Mo 7.01 7.43 -2.32; Mo -0.96 5.56 -2.31; Mo 1.03 3.70 -2.32; Mo 6.00 2.38 -1.45; Mo 7.99 0.52 -1.45; Mo 4.01 4.24 -1.45; Mo 7.99 9.83 -1.45; Mo 0.03 7.97 -1.45; Mo 2.02 6.10 -1.45; Mo 0.97 10.40 -0.74; Mo 2.96 8.54 -0.74; Mo 0.97 1.08 -0.74; Mo 4.95 6.67 -0.74; Mo 6.94 4.81 -0.74; Mo 8.93 2.95 -0.74; Mo 3.97 10.88 0.00; Mo 5.96 9.02 0.00; Mo 3.96 1.57 0.00; Mo 7.95 7.16 0.00; Mo -0.02 5.30 0.00; Mo 1.97 3.43 0.00"}, "layers": [{"copies": 1, "per_nm²": 0.9, "each_further_copy_eV": {"rev-vdW-DF2": 0.81, "r²SCAN+rVV10": 1.0, "optB88-vdW": 0.74, "RPBE": 2.57, "range": "1.83 eV, 143% of their mean size (0.26 eV without RPBE)", "signs": "agree"}, "in_rev-vdW-DF2": {"copies_by_their_bonds": {"N to 3 Mo": 1}, "bonds_to_the_slab_Å": {"N–Mo": "2.06 to 2.19"}, "mean_bader_charge_e": -0.94, "work_function_eV": 4.05, "largest_move_of_a_slab_atom_Å": 0.15, "structure_Å": "C 0.58 4.27 3.38; C -0.15 3.27 2.48; C -1.66 3.33 2.74; C 0.35 1.84 2.76; N 0.14 3.63 1.06"}}, {"copies": 2, "per_nm²": 1.8, "each_further_copy_eV": {"rev-vdW-DF2": 0.78, "r²SCAN+rVV10": 0.96, "optB88-vdW": 0.68, "RPBE": 2.64, "range": "1.96 eV, 155% of their mean size (0.28 eV without RPBE)", "signs": "agree"}, "mean_of_all_copies_eV": {"rev-vdW-DF2": 0.8, "r²SCAN+rVV10": 0.98, "optB88-vdW": 0.71, "RPBE": 2.6}, "in_rev-vdW-DF2": {"copies_by_their_bonds": {"N to 3 Mo": 2}, "bonds_to_the_slab_Å": {"N–Mo": "2.06 to 2.19"}, "to_the_nearest_other_copy_Å": "4.04", "mean_bader_charge_e": -0.95, "work_function_eV": 3.71, "largest_move_of_a_slab_atom_Å": 0.17, "structure_Å": "C 2.79 9.95 3.05; C 3.80 8.94 2.50; C 3.20 7.53 2.60; C 5.11 9.03 3.30; N 4.10 9.26 1.08; C 6.39 5.05 2.77; C 7.89 5.05 2.49; C 8.46 3.65 2.76; C 8.59 6.08 3.39; N 8.15 5.45 1.08"}}, {"copies": 3, "per_nm²": 2.7, "each_further_copy_eV": {"rev-vdW-DF2": 0.96, "r²SCAN+rVV10": 1.16, "optB88-vdW": 0.78, "RPBE": 2.79, "range": "2.01 eV, 141% of their mean size (0.38 eV without RPBE)", "signs": "agree"}, "mean_of_all_copies_eV": {"rev-vdW-DF2": 0.85, "r²SCAN+rVV10": 1.04, "optB88-vdW": 0.73, "RPBE": 2.67}, "in_rev-vdW-DF2": {"copies_by_their_bonds": {"N to 3 Mo": 2, "N to 2 Mo": 1}, "bonds_to_the_slab_Å": {"N–Mo": "1.99 to 2.18"}, "to_the_nearest_other_copy_Å": "3.57 to 3.84", "mean_bader_charge_e": -0.91, "work_function_eV": 3.61, "largest_move_of_a_slab_atom_Å": 0.16, "structure_Å": "C 7.49 3.56 2.53; C 7.71 5.07 2.46; C 8.87 5.50 3.37; C 6.42 5.76 2.90; N 8.05 5.47 1.07; C 4.00 8.75 3.41; C 4.91 9.92 3.02; C 6.32 9.73 3.59; C 4.32 11.23 3.56; N 4.98 9.98 1.56; C 2.20 -0.14 2.69; C 1.99 1.37 2.51; C 3.02 2.17 3.33; C 0.58 1.75 2.97; N 2.17 1.75 1.08"}}, {"copies": 4, "per_nm²": 3.6, "each_further_copy_eV": {"rev-vdW-DF2": 1.28, "r²SCAN+rVV10": 1.45, "optB88-vdW": 1.18, "RPBE": 4.29, "range": "3.11 eV, 152% of their mean size (0.27 eV without RPBE)", "signs": "agree"}, "mean_of_all_copies_eV": {"rev-vdW-DF2": 0.96, "r²SCAN+rVV10": 1.14, "optB88-vdW": 0.84, "RPBE": 3.07}, "in_rev-vdW-DF2": {"copies_by_their_bonds": {"N to 3 Mo": 2, "N to 2 Mo": 1, "C to 1 Mo; H to 1 Mo; N to 3 Mo": 1}, "bonds_to_the_slab_Å": {"C–Mo": "2.69", "H–Mo": "2.13", "N–Mo": "2.00 to 2.23"}, "to_the_nearest_other_copy_Å": "3.42 to 3.43", "mean_bader_charge_e": -0.94, "work_function_eV": 3.31, "largest_move_of_a_slab_atom_Å": 0.2, "structure_Å": "C 2.22 2.90 3.88; C 3.39 3.25 2.93; C 3.48 4.78 2.83; C 4.68 2.67 3.50; N 3.15 2.73 1.57; C 0.02 10.85 2.59; C -1.16 10.30 1.79; C -1.27 8.80 2.09; C -2.43 11.01 2.26; N -0.91 10.55 0.34; C 2.50 8.12 2.58; C 3.79 8.96 2.53; C 4.92 8.15 3.15; C 3.63 10.28 3.29; N 4.11 9.27 1.11; C 8.24 3.39 2.52; C 8.24 4.92 2.51; C 9.53 5.43 3.17; C 7.04 5.45 3.29; N 8.20 5.40 1.10"}}, {"copies": 5, "per_nm²": 4.5, "each_further_copy_eV": {"rev-vdW-DF2": 3.79, "r²SCAN+rVV10": 4.02, "optB88-vdW": 3.72, "RPBE": 6.93, "range": "3.21 eV, 70% of their mean size (0.30 eV without RPBE)", "signs": "agree"}, "mean_of_all_copies_eV": {"rev-vdW-DF2": 1.53, "r²SCAN+rVV10": 1.72, "optB88-vdW": 1.42, "RPBE": 3.84}, "in_rev-vdW-DF2": {"copies_by_their_bonds": {"N to 2 Mo": 2, "C to 1 Mo; N to 3 Mo": 1, "C to 1 Mo; H to 1 Mo; N to 3 Mo": 1, "N to 3 Mo": 1}, "bonds_to_the_slab_Å": {"C–Mo": "2.65", "H–Mo": "2.15", "N–Mo": "2.01 to 2.20"}, "to_the_nearest_other_copy_Å": "3.00 to 3.41", "mean_bader_charge_e": -0.94, "work_function_eV": 3.17, "largest_move_of_a_slab_atom_Å": 0.31, "structure_Å": "C 1.99 7.46 2.20; C 3.04 6.51 1.68; C 4.36 6.86 2.35; C 2.72 5.05 2.02; N 3.15 6.73 0.23; C 5.36 2.27 3.03; C 6.23 2.61 1.82; C 6.02 4.09 1.57; C 7.72 2.37 2.05; N 5.76 1.79 0.67; C 6.13 8.95 3.75; C 5.20 10.08 3.26; C 5.69 11.31 4.06; C 3.76 9.84 3.76; N 5.22 10.16 1.75; C 1.06 2.07 3.30; C 1.59 0.99 2.36; C 0.51 0.02 1.94; C 2.66 0.16 3.08; N 2.09 1.66 1.12; C 9.11 7.84 3.58; C 8.88 6.37 3.18; C 9.91 5.47 3.88; C 7.53 5.90 3.74; N 8.90 6.25 1.69"}}, {"copies": 6, "per_nm²": 5.4, "each_further_copy_eV": {"rev-vdW-DF2": 5.74, "r²SCAN+rVV10": 5.97, "optB88-vdW": 5.75, "RPBE": 9.08, "range": "3.34 eV, 50% of their mean size (0.23 eV without RPBE)", "signs": "agree"}, "mean_of_all_copies_eV": {"rev-vdW-DF2": 2.23, "r²SCAN+rVV10": 2.43, "optB88-vdW": 2.14, "RPBE": 4.72}, "in_rev-vdW-DF2": {"copies_by_their_bonds": {"N to 2 Mo": 3, "N to 3 Mo": 1, "C to 1 Mo (×2); H to 1 Mo (×2); N to 3 Mo": 1, "C to 1 Mo; H to 1 Mo (×2); N to 3 Mo": 1}, "bonds_to_the_slab_Å": {"C–Mo": "2.52 to 2.69", "H–Mo": "2.08 to 2.11", "N–Mo": "1.97 to 2.16"}, "to_the_nearest_other_copy_Å": "2.91 to 3.00", "mean_bader_charge_e": -0.93, "work_function_eV": 3.05, "largest_move_of_a_slab_atom_Å": 0.28, "structure_Å": "C 8.22 2.11 2.25; C 9.10 1.04 1.64; C 10.54 1.11 2.14; C 8.59 -0.30 2.07; N 9.10 1.21 0.19; C 0.10 9.60 1.59; C 0.53 8.15 1.67; C 0.06 7.58 2.99; C 2.03 7.97 1.52; N -0.14 7.37 0.60; C 4.09 5.73 1.82; C 4.65 4.33 1.76; C 4.35 3.61 3.06; C 6.16 4.30 1.58; N 3.95 3.59 0.68; C 5.15 8.47 3.49; C 6.56 7.94 3.29; C 6.57 6.55 3.94; C 7.51 8.82 4.18; N 6.85 7.90 1.81; C 3.39 0.96 3.77; C 4.70 0.32 3.25; C 4.56 -1.16 3.62; C 5.89 0.83 4.09; N 4.91 0.52 1.76; C 1.78 5.36 4.09; C 0.75 4.40 3.38; C -0.70 4.82 3.68; C 0.91 3.13 4.26; N 0.96 4.37 1.86"}}], "denser_layers": "The search stopped once further copies bound over 3.5 eV more weakly than a lone one on PET-MAD. Beyond 5 in the cell further copies bind over 3.5 eV more weakly than a lone one in rev-vdW-DF2, so those rows are forced packings. A real layer may saturate well before that.", "whether_the_methods_agree_on_further_copies": {"margin_eV": 0.05, "on_each_member's_sign": {"agree": 6, "disagree": 0}, "on_each_pair's_order": {"agree": 13, "disagree": 1, "too_close_to_tell": 1}}, "run_times": ["a search for a fragment's layers with the learned potential PET-MAD (150 atoms): 2,044 s on 16 vCPUs (AMD EPYC).", "anneals by molecular dynamics, and relaxations with a learned potential, and not DFT, 6 runs (80 to 150 atoms): 59 to 126 s each on one shared H100.", "relaxations with a learned potential, and not DFT, 6 runs (80 to 150 atoms): 2 s each on one shared H100.", "rev-vdW-DF2 relaxation of a slab in our DFT code, 27 runs (66 to 150 atoms): 29 to 444 s each on 16 vCPUs (AMD EPYC, Intel Xeon).", "rev-vdW-DF2 single point on a slab in our DFT code, with a search for lower electronic states, 8 runs (66 to 150 atoms): 27 to 597 s each on 16 vCPUs (AMD EPYC).", "r²SCAN+rVV10 single point on a slab in our DFT code, with a search for lower electronic states, 7 runs (66 to 150 atoms): 175 to 842 s each on 16 vCPUs (AMD EPYC, Intel Xeon).", "optB88-vdW single point on a slab in our DFT code, with a search for lower electronic states, 7 runs (66 to 150 atoms): 40 to 289 s each on 16 vCPUs (AMD EPYC).", "RPBE single point on a slab in our DFT code, with a search for lower electronic states, 7 runs (66 to 150 atoms): 35 to 89 s each on 16 vCPUs (AMD EPYC)."]}